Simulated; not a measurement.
{"formula": "TiTe5", "space_group": "Cm", "property": "electric field gradients and quadrupole couplings", "method": {"name": "r²SCAN+rVV10", "program": "dft", "known_error": "In our tests on 74 crystals, 83 quadrupole couplings of various elements lay typically 10% from the measured ones, and within 25% four times in five, though small ones can be far off."}, "notes": ["The gradients are for atoms at rest. Vzz is the tensor's principal value of largest size. A coupling is the size of eQVzz/h, for the isotope's tabulated quadrupole moment Q (Stone, IAEA, INDC(NDS)-0833, 2021). A site's number counts its element's sites in the structure's order.", "Spin–orbit coupling is left out, which can move the gradients at and beside Te. In our tests it moved some heavy elements' by next to nothing, and Bi's in Bi₂Se₃ by over half.", "The remaining notes are on the crystal's structure and ground state.", "With spin–orbit coupling a gap in r²SCAN+rVV10 is usually too narrow, so it needn't be nearer the real one than the gap without."], "caution": "The crystal's structure or ground state is in some doubt; see the notes after the results.", "structure": {"cell": {"a": 13.755, "b": 3.887, "c": 8.716, "beta": 127.55}, "sites": [["Ti", "2a", 0, 0, 0], ["Te", "2a", 0.0513, 0, 0.729], ["Te", "2a", 0.3631, 0, 0.6899], ["Te", "2a", 0.5093, 0, 0.2519], ["Te", "2a", 0.6895, 0, 0.1889], ["Te", "2a", 0.7535, 0, 0.9081]], "relaxed_in": "r²SCAN+rVV10", "starting_structure": "a calculated one from the Alexandria database"}, "values": {"sites": {"Ti": {"Vzz_1e21_V_per_m2": -2.48, "asymmetry": 0.47, "Vzz_axis": "at 69° to its shortest bond (to Te)", "isotope": "49Ti", "quadrupole_coupling_size_MHz": 14.8, "highest_NQR_line_MHz": 3.1}, "Te1": {"Vzz_1e21_V_per_m2": -67.4, "asymmetry": 0.25}, "Te2": {"Vzz_1e21_V_per_m2": -24.3, "asymmetry": 0.43}, "Te3": {"Vzz_1e21_V_per_m2": 26.6, "asymmetry": 0.21}, "Te4": {"Vzz_1e21_V_per_m2": 64.9, "asymmetry": 0.13}, "Te5": {"Vzz_1e21_V_per_m2": -20.8, "asymmetry": 0.53}}}, "ground_state": {"method": "r²SCAN+rVV10", "program": "dft", "energy_above_hull_meV_per_atom": 42, "magnetic_order": "none"}, "notes_on_the_results": {"notes": ["The remaining notes are on the crystal's structure and ground state.", "Another structure of this formula, one built by analogy with a form of HfTe₅, in space group Cmcm, lies 37 meV per atom below the crystal.", "In r²SCAN+rVV10, a gap as narrow as this crystal's is often half the real one, or less."]}, "run_times": {"this_property": ["r²SCAN+rVV10 single point with electric field gradients (6 atoms, 225 k-points): 32 s on 4 vCPUs (AMD EPYC)."]}}